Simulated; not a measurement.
{"formula": "ScRu4B4", "space_group": "I4_1/acd", "property": "orbital make-up of the electronic states", "method": {"name": "r²SCAN, with Löwdin's projections of the states", "program": "our DFT code", "known_error": "In our tests on 61 crystals, our DFT code and VASP agreed within 0.05 eV on a centre and 1 point on a share nine times in ten, but another choice of orbitals often changes a share by 10 to 60% of itself, and typically moves a centre by 0.1 eV, or by 0.3 for an early metal's d and 0.7 for a metal's p."}, "notes": ["Our DFT code projects the states on free atoms' orbitals, made orthogonal by Löwdin's method, and our own script averages over energy, so counts and shares are approximate.", "A shell's centre is the mean energy of the middle 80% of its filled states, over all its element's atoms, and its marks are the means around their 10% and 90% points. Its count includes its share of the bonds, so a formally empty shell has one too.", "Energies are from the Fermi level, and states are counted down to −12 eV, or −17 for Sc 3d and B 2p. A shell may have gaps between its marks, so its centre is a mean and needn't be a level. Weight in a distant band can pull a mark far out, and the centre too.", "Densities of states are of both spins, and are converged to about 5%, except beside narrow peaks and in dips. Those at the Fermi level are averaged over about 0.1 eV, so beside a steep edge they take in its tail.", "The rest of the states lies in shells that aren't named, such as most elements' outer s, or in no orbital, as between the atoms. Most metals' empty p shells aren't projected on, so their neighbours' counts and shares take in part of that weight.", "The d shell of Sc is wide enough to take in part of the neighbours' states, so its weight in the filled states and at the Fermi level can be too high."], "structure": {"origin_choice": 2, "cell": {"a": 7.345, "c": 14.906}, "sites": [["Sc", "8b", 0, 0.25, 0.125], ["Ru", "32g", 0.1145, 0.0961, 0.4365], ["B", "32g", 0.1362, 0.0812, 0.2939]], "relaxed_in": "r²SCAN", "starting_structure": "a calculated one from the Materials Project"}, "values": {"filled_shells": {"Sc 3d": {"electrons_per_atom": 1.7, "centre_eV": -2.19, "lower_mark_eV": -6.4, "upper_mark_eV": -0.2}, "Ru 4d": {"electrons_per_atom": 7.2, "centre_eV": -2.95, "lower_mark_eV": -6.2, "upper_mark_eV": -0.5}, "B 2p": {"electrons_per_atom": 2.4, "centre_eV": -4.42, "lower_mark_eV": -7.6, "upper_mark_eV": -1.5}}, "states_at_the_fermi_level_per_eV_per_atom": 0.8, "mean_states_per_eV_per_atom_in_ranges_from_the_fermi_level": {"−1.5 to 0 eV": 0.75, "−0.3 to 0 eV": 0.92, "0 to 0.3 eV": 0.37, "0 to 1.5 eV": 0.29}, "shares_at_the_fermi_level_percent": {"Ru 4d": 69, "B 2p": 13, "Sc 3d": 12, "the rest": 6}, "states_at_the_fermi_level_per_eV_per_atom_of_its_element": {"Sc 3d": 0.85, "Ru 4d": 1.25, "B 2p": 0.23}}, "ground_state": {"method": "r²SCAN", "program": "our DFT code", "energy_above_hull_meV_per_atom": 61, "magnetic_order": "none"}, "notes_on_the_results": {"notes": ["Within 1.5 eV of the Fermi level the density of states, per eV and atom and averaged over about 0.1 eV, is highest (0.92) at −0.10 eV. It stays above half of that from −2.53 to +0.13 eV, which reaches beyond those 1.5 eV. Within 1.5 eV of the Fermi level it is lowest (0.016) at +0.45 eV."]}, "run_times": {"this_property": ["Our DFT code, r²SCAN single point with density of states (36 atoms, 6×6×6 k-mesh, 10×10×10 k-mesh for the density of states): 1.7 min on 16 vCPUs (AMD EPYC)."]}}